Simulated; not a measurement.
{"formula": "ZrGeSeS3", "space_group": "Cmc2_1", "property": "one free layer's structure and bands, and the energy to peel it off the crystal", "method": {"name": "r²SCAN+rVV10, with HSE06 for the gap that is marked so", "program": "dft", "known_error": "In our tests its exfoliation energies lay within the wide scatter of measurements for three crystals and 35% under the one measurement for a fourth, the gaps of 11 monolayers were on average a fifth narrower than tunnelling spectra give on a substrate (which itself narrows them), and the ionisation energies of three dichalcogenides were within 0.15 eV of the usual values on a substrate, so that with the narrow gaps their affinities came out 0.4 to 0.6 eV too large, while wide-gap BN's ionisation energy was 1.5 eV too small. Those tests were all without HSE06."}, "notes": ["X lies along the layer's a, and Y along its b.", "The layer's values leave out spin–orbit coupling.", "The shortest contact between the crystal's layers is S–S.", "The layer was relaxed with about 14 Å of vacuum between its images, keeping its symmetry, and wasn't tested for distortions or unstable vibrations. Its cell is converged to about 0.3% by its stress, with any steps made between relaxations in fixed cells.", "The space group and the ground state are the bulk crystal's, as are the sizes of the errors in the later notes, though their warnings about the method hold for the layer too."], "caution": "Some of these results are doubtful; see the notes after them.", "values": {"exfoliation_energy_meV_per_Å2": 20.7, "exfoliation_energy_meV_per_atom": 65, "layer_band_gap_eV": 1.18, "layer_gap_is_direct": null, "layer_least_direct_gap_eV": 1.22, "layer_least_direct_gap_at": "Γ", "layer_band_gap_hse06_eV": 1.59, "layer_ionisation_energy_eV": 5.56, "layer_electron_affinity_eV": 4.37, "layer_magnetic_order": "none", "layer_thickness_between_outermost_nuclei_Å": 6.56, "layer_strain_when_freed_percent": {"least": -0.2, "greatest": 0.3}, "layer_spacing_in_the_crystal_Å": 7.16, "shortest_contact_between_layers_Å": 3.6}, "structure": {"free_layer": {"layer_group_in_its_standard_setting": "pm2_1n", "cell": {"a": 3.616, "b": 10.407, "gamma": 90.0}, "columns": ["element", "x", "y", "height_Å"], "atoms": [["Zr", 0.5, 0.5074, -1.419], ["Zr", 0.0, 0.0074, 1.419], ["Ge", 0.0, 0.2161, -0.426], ["Ge", 0.5, 0.7161, 0.426], ["Se", 0.5, 0.9347, -0.486], ["Se", 0.0, 0.4347, 0.486], ["S", 0.0, 0.4903, -3.28], ["S", 0.0, 0.6672, -2.311], ["S", 0.5, 0.2492, -1.893], ["S", 0.0, 0.7492, 1.893], ["S", 0.5, 0.1671, 2.311], ["S", 0.5, 0.9903, 3.28]], "relaxed_in": "r²SCAN+rVV10"}, "bulk_crystal": {"cell": {"a": 3.624, "b": 14.328, "c": 10.374}, "sites": [["Zr", "4a", 0, 0.1512, 0], ["Ge", "4a", 0, 0.2805, 0.2076], ["Se", "4a", 0, 0.216, 0.4263], ["S", "4a", 0, 0.1177, 0.7422], ["S", "4a", 0, 0.4085, 0.6614], ["S", "4a", 0, 0.4793, 0.4863]], "relaxed_in": "r²SCAN+rVV10", "starting_structure": "a calculated one from the Open Quantum Materials Database"}}, "ground_state": {"method": "r²SCAN+rVV10", "program": "dft", "energy_above_hull_meV_per_atom": 76, "magnetic_order": "none"}, "notes_on_the_results": {"notes": ["The layer's gap comes out indirect, with its valence top at a point 0.1 of the way from Γ to X and its conduction bottom at Y, but by under 0.1 eV, too little for the method to settle.", "In HSE06, by the DFT code, at the same positions and without spin–orbit coupling, the layer's gap is 1.59 eV, direct or nearly so. The crystal's gap in HSE06 is 1.24 eV.", "The remaining notes are on the crystal's structure and ground state.", "At its size, the gap in r²SCAN+rVV10 is typically 20 to 40% too narrow, by our tests, and can be under half the real one."]}, "run_times": {"this_property": ["r²SCAN+rVV10 single point, 6 runs (12 atoms): from 18 s (21 k-points, cell with vacuum) to 36 s (162 k-points) on 4 vCPUs (AMD EPYC), summing to 2.8 min.", "r²SCAN+rVV10 single point, 2 runs (12 atoms, 162 k-points): 10 to 16 s each on 16 vCPUs (AMD EPYC).", "r²SCAN+rVV10 relaxation in a fixed cell, 4 runs (12 atoms, 27 k-points, cell with vacuum): from 14 s (5 steps) to 17 s (6 steps) on 16 vCPUs (AMD EPYC), summing to 62 s.", "r²SCAN+rVV10 single point with band energies, 3 runs (12 atoms, 21 k-points, cell with vacuum): from 15 s (bands at 28 k-points) to 21 s (bands at 46 k-points) on 16 vCPUs (AMD EPYC), summing to 53 s.", "HSE06 single point with band energies (12 atoms, 18 k-points, bands at 2 k-points): 31 s on 32 vCPUs (AMD EPYC).", "HSE06 single point with band energies (12 atoms, 81 k-points, bands at 2 k-points): 33 s on 16 vCPUs (AMD EPYC).", "Together these used 74 vCPU-minutes."]}}